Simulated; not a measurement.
{"formula": "Na2HgSiS4", "space_group": "I-4", "property": "electric field gradients and quadrupole couplings", "method": {"name": "r²SCAN+rVV10", "program": "dft", "known_error": "These runs use's own PAW data, which differ from the ground state's."}, "notes": ["The gradients are for atoms at rest. Vzz is the tensor's principal value of largest size. A coupling is the size of eQVzz/h, for the isotope's tabulated quadrupole moment Q (Stone, IAEA, INDC(NDS)-0833, 2021). A site's number counts its element's sites in the structure's order.", "Spin–orbit coupling is left out, which can move the gradients at and beside Hg. In our tests it moved some heavy elements' by next to nothing, and Bi's in Bi₂Se₃ by over half.", "We haven't compared a gradient at Hg with measurement, so the known error doesn't cover it.", "The remaining notes are on the crystal's structure and ground state.", "The gap in r²SCAN+rVV10 is typically 20 to 30% too narrow, by our tests."], "caution": "Some of these results are doubtful; see the notes after them.", "structure": {"cell": {"a": 6.337, "c": 9.466}, "sites": [["Na", "2a", 0, 0, 0], ["Na", "2c", 0, 0.5, 0.25], ["Hg", "2b", 0, 0, 0.5], ["Si", "2d", 0, 0.5, 0.75], ["S", "8g", 0.1954, 0.2881, 0.6345]], "relaxed_in": "r²SCAN+rVV10", "starting_structure": "a calculated one, made by putting other elements into a structure from the Materials Project or the Crystallography Open Database and relaxing it with the learned potential PET-OMat"}, "values": {"sites": {"Na1": {"Vzz_1e21_V_per_m2": 0.8, "asymmetry": 0.02, "isotope": "23Na", "quadrupole_coupling_size_MHz": 2.01, "highest_NQR_line_MHz": 1.0}, "Na2": {"Vzz_1e21_V_per_m2": 1.23, "asymmetry": 0.0, "isotope": "23Na", "quadrupole_coupling_size_MHz": 3.09, "highest_NQR_line_MHz": 1.55}, "Hg": {"Vzz_1e21_V_per_m2": 8.33, "asymmetry": 0.02, "Vzz_axis": "along c", "isotope": "201Hg", "quadrupole_coupling_size_MHz": 77.9, "highest_NQR_line_MHz": 39.0}, "Si": {"Vzz_1e21_V_per_m2": 1.36, "asymmetry": 0.0}, "S": {"Vzz_1e21_V_per_m2": 10.6, "asymmetry": 0.84, "isotope": "33S", "quadrupole_coupling_size_MHz": 17.9, "highest_NQR_line_MHz": 9.92}}}, "ground_state": {"method": "r²SCAN+rVV10", "program": "dft", "energy_above_hull_meV_per_atom": 35, "magnetic_order": "none"}, "notes_on_the_results": {"notes": ["Where the asymmetry is near 1, Vzz's sign and axis say little.", "The remaining notes are on the crystal's structure and ground state.", "The crystal's relaxation began in space group C2 with 8 atoms in the primitive cell, and ended within 0.03 Å of the higher symmetry of space group I-4."]}, "run_times": {"this_property": ["r²SCAN+rVV10 single point with electric field gradients (8 atoms, 192 k-points): 51 s on 4 vCPUs (Intel Xeon)."]}}